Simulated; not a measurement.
{"material": "amorphous Ge₂₆Se₃₉S₃₅", "family": "infrared chalcogenide glasses", "design": {"base": "S", "second": "Se", "second_percent": 39, "third": "Ge", "third_percent": 26, "fourth": null, "fourth_percent": 0}, "nominal_atomic_percent": {"Ge": 26.0, "S": 35.0, "Se": 39.0}, "method": "One cell of this glass, which learned potentials quenched from the melt and DFT then relaxed. One cell's values scatter about the glass's. The melts were cooled under a load, which was chosen to bring six trial glasses near their measured densities. So fast a quench leaves more disorder than a real glass has, and the composition may really crystallise or unmix. VASP then calculated the cells in r²SCAN+rVV10 at one k-point, without spin. A cell counts as relaxed if no force is over 0.15 eV/Å. A learned potential proposes how the ions follow a strain or a field, and directions in which it slides are pinned. That can leave one cell's modulus a fifth too high. The moduli are Voigt's averages, an upper bound. Neighbours are counted within 0.4 Å of the sum of their covalent radii but not across four-membered rings, and their means are over the atoms. The mean bond length averages each kind of bond's median. The formation energy is from the elements' crystals and molecules, whose runs had their own cutoff and k-meshes, with no correction. The electrons' responses are plain r²SCAN's. The spectrum is of independent electrons on a finer mesh, with the empty bands raised by HSE06's shift. Tauc's line is fitted where α is 100,000 to 400,000 per cm. The index is at 1550 nm, from that spectrum alone. The index leaves out the defects' absorption, below the Tauc gap or under 0.25 eV in r²SCAN. A nearly gapless cell's index can be a fifth from the others'.", "check_against_measurements": {"summary": "Against measurements on chalcogenide films and glasses, this method's mean error, and its root-mean-square error in a change, were: density 3% low and 4% (32 cases, and 1 with no value); Young's modulus 14% low and 20% (32 cases); index 7% high and 11% (18 cases); dielectric constant κ 4% high and 24% (8 cases, and 2 with no value); Tauc gap 22% low and 29% (27 cases). Over amorphous materials of all sorts, they were 1% high and 2% for 50 bond lengths, and 1% high and 13% for 53 coordination numbers. Between like materials the Tauc gap did no better than predicting no change. There were too few cases to judge dielectric constant κ. No formation energy or thermal conductivity was compared.", "properties": {"density": {"bar": "met", "least_change_taken_as_resolved": "10%"}, "Young's modulus": {"bar": "missed, with an error in a change of 20%, against a bar of 13% and 44% for predicting no change", "least_change_taken_as_resolved": "22%"}, "refractive index": {"bar": "missed, with an error in a change of 11%, against a bar of 3.5% and 22% for predicting no change", "least_change_taken_as_resolved": "13%"}, "mean bond length": {"bar": "missed, with an error in a change of 2.7% among films, against a bar of 2% and 22% for predicting no change", "least_change_taken_as_resolved": "4%"}, "mean coordination number": {"bar": "missed, with an error in a change of 13% (15% among films), against a bar of 10% and 69% for predicting no change", "least_change_taken_as_resolved": "17%"}}, "failed": {"Tauc gap, between like materials": "an error in a change of 29%, against a bar of 9% and 24% for predicting no change"}}, "atoms_in_the_cell": {"Ge": 26, "S": 35, "Se": 39}, "density_g_per_cm3": 3.429, "youngs_modulus_gpa": 10.614, "mean_coordination": 2.52, "mean_bond_length_angstrom": 2.295, "formation_energy_ev_per_atom": -0.183, "bulk_modulus_gpa": 8.671, "shear_modulus_gpa": 4.095, "failures": [], "structure_from_the_learned_potential": {"cubic_cell_side_angstrom": 14.287, "positions_angstrom": {"Ge": [[9.209, 4.067, 12.677], [1.307, 1.725, 1.876], [9.051, 9.17, 5.144], [12.936, 13.805, 2.818], [3.45, 6.042, 11.79], [13.083, 14.281, 14.242], [5.066, 8.447, 12.682], [13.779, 3.218, 8.352], [10.386, 14.089, 5.185], [7.313, 9.768, 8.096], [3.289, 0.524, 9.268], [7.13, 1.422, 12.516], [0.334, 6.619, 7.666], [5.535, 6.614, 3.288], [12.408, 8.106, 8.87], [4.419, 2.227, 3.726], [4.917, 1.437, 7.053], [3.758, 9.244, 1.803], [2.416, 4.982, 2.99], [9.989, 9.561, 10.801], [11.295, 6.078, 13.514], [11.693, 1.599, 7.017], [6.827, 4.188, 5.35], [9.29, 6.079, 3.552], [7.919, 11.761, 5.272], [2.142, 3.443, 10.964]], "S": [[2.916, 2.147, 7.791], [0.44, 11.696, 11.906], [12.549, 7.744, 12.582], [10.521, 14.051, 7.433], [11.149, 1.863, 4.863], [5.739, 14.228, 13.534], [8.033, 8.079, 6.823], [12.753, 7.465, 6.773], [12.095, 14.023, 12.293], [9.851, 10.998, 6.153], [5.441, 5.926, 5.391], [9.067, 6.197, 13.325], [5.342, 14.232, 8.653], [12.486, 10.335, 8.907], [12.867, 8.96, 14.147], [11.961, 10.632, 10.879], [2.019, 11.989, 13.065], [11.829, 0.978, 1.519], [6.269, 2.916, 11.105], [7.549, 6.762, 2.318], [11.738, 12.589, 4.22], [14.272, 3.1, 10.5], [4.575, 0.453, 5.096], [7.745, 10.233, 3.67], [5.431, 9.504, 0.314], [1.91, 7.971, 1.333], [6.41, 9.602, 11.29], [0.636, 4.536, 6.985], [2.95, 3.595, 4.703], [6.665, 13.925, 1.009], [13.877, 1.252, 7.304], [5.907, 8.661, 9.496], [14.148, 7.015, 9.805], [8.598, 0.186, 11.353], [4.664, 8.619, 3.723]], "Se": [[2.825, 8.332, 11.939], [0.829, 1.123, 13.916], [6.179, 11.449, 6.855], [3.858, 12.06, 11.617], [5.669, 6.169, 12.607], [1.533, 9.818, 7.089], [0.582, 0.483, 3.766], [6.655, 2.989, 7.365], [1.45, 7.197, 3.333], [3.312, 5.025, 9.649], [8.306, 3.605, 10.51], [2.327, 7.621, 6.877], [3.009, 11.564, 4.465], [9.392, 9.393, 13.135], [2.064, 4.586, 13.035], [8.191, 2.643, 14.247], [13.929, 13.653, 11.064], [11.419, 3.518, 8.351], [10.676, 7.957, 3.988], [3.018, 11.254, 9.662], [0.563, 3.974, 1.961], [8.78, 13.103, 0.416], [3.231, 1.376, 11.457], [12.079, 6.266, 1.45], [3.107, 11.527, 2.17], [8.401, 12.565, 12.511], [4.356, 5.326, 1.673], [6.665, 2.935, 3.374], [10.33, 7.44, 9.785], [13.575, 12.255, 1.119], [3.664, 1.459, 1.649], [9.028, 4.945, 5.602], [10.731, 4.597, 2.361], [11.183, 10.559, 14.057], [1.758, 13.065, 8.744], [8.752, 11.07, 9.459], [8.131, 13.968, 4.485], [0.868, 10.637, 5.033], [11.57, 3.945, 12.533]]}}, "structure_relaxed_by_dft": {"cubic_cell_side_angstrom": 14.341, "positions_angstrom": {"Ge": [[9.196, 4.114, 12.873], [1.32, 1.686, 1.888], [8.999, 9.211, 5.126], [12.964, 13.857, 2.721], [3.479, 5.992, 11.863], [13.21, 0.035, 14.21], [5.099, 8.416, 12.719], [13.866, 3.228, 8.364], [10.439, 14.098, 5.137], [7.314, 9.808, 8.145], [3.34, 0.504, 9.264], [7.161, 1.446, 12.699], [0.337, 6.677, 7.672], [5.464, 6.659, 3.287], [12.431, 8.155, 8.868], [4.402, 2.27, 3.773], [4.96, 1.528, 7.101], [3.711, 9.232, 1.744], [2.389, 4.978, 2.978], [10.019, 9.602, 10.837], [11.32, 6.148, 13.631], [11.828, 1.545, 6.975], [6.797, 4.281, 5.382], [9.241, 6.135, 3.533], [7.906, 11.827, 5.337], [2.157, 3.41, 10.986]], "S": [[2.912, 2.15, 7.821], [0.523, 11.606, 11.849], [12.637, 7.777, 12.722], [10.742, 13.982, 7.366], [11.232, 1.817, 4.821], [5.773, 14.282, 13.706], [8.019, 8.121, 6.848], [12.812, 7.523, 6.758], [12.281, 14.078, 12.228], [9.86, 11.02, 6.14], [5.391, 6.004, 5.406], [9.085, 6.273, 13.45], [5.439, 0.036, 8.689], [12.499, 10.389, 8.911], [12.81, 9.041, 14.275], [11.987, 10.699, 10.885], [2.094, 11.857, 13.04], [11.977, 1.074, 1.427], [6.304, 2.911, 11.224], [7.484, 6.871, 2.336], [11.665, 12.601, 4.008], [14.326, 3.09, 10.525], [4.618, 0.507, 5.156], [7.658, 10.325, 3.709], [5.457, 9.468, 0.305], [1.896, 7.895, 1.271], [6.439, 9.597, 11.328], [0.679, 4.578, 7.029], [2.922, 3.627, 4.737], [6.706, 14.087, 1.132], [14.022, 1.266, 7.297], [5.866, 8.717, 9.519], [14.173, 7.063, 9.811], [8.838, 0.322, 11.701], [4.564, 8.654, 3.711]], "Se": [[2.835, 8.277, 12.036], [0.973, 1.065, 13.956], [6.18, 11.525, 6.947], [3.948, 12.187, 11.678], [5.722, 6.139, 12.61], [1.626, 9.893, 7.122], [0.565, 0.393, 3.745], [6.598, 3.167, 7.446], [1.393, 7.186, 3.282], [3.307, 5.027, 9.697], [8.356, 3.59, 10.691], [2.348, 7.658, 6.89], [3.059, 11.67, 4.371], [9.387, 9.41, 13.147], [2.122, 4.494, 13.097], [8.106, 2.755, 0.112], [14.134, 13.634, 11.088], [11.498, 3.469, 8.314], [10.62, 8.036, 3.901], [3.331, 11.317, 9.65], [0.539, 3.928, 1.984], [8.742, 12.983, 0.613], [3.228, 1.334, 11.46], [12.117, 6.234, 1.536], [2.996, 11.504, 2.077], [8.455, 12.692, 12.705], [4.337, 5.319, 1.664], [6.641, 3.013, 3.421], [10.374, 7.472, 9.822], [13.626, 12.322, 1.015], [3.68, 1.439, 1.705], [9.014, 5.013, 5.599], [10.654, 4.617, 2.353], [11.169, 10.654, 13.986], [1.92, 13.019, 8.733], [8.75, 11.107, 9.504], [8.127, 14.061, 4.603], [0.955, 10.789, 5.102], [11.566, 3.966, 12.708]]}}, "run_times": ["melt and quench on a learned NEP in LAMMPS, and an anneal on PET-MAD-S 1.6, 6 runs (100 atoms): 847 to 1,446 s each on 4 vCPUs (AMD EPYC, Intel Xeon).", "r²SCAN+rVV10 relaxation in VASP, 6 runs (100 atoms): 417 to 1,494 s each on 16 vCPUs (AMD EPYC, Intel Xeon).", "r²SCAN response to a field in VASP, 3 runs (100 atoms): 1,365 to 5,092 s each on 16 vCPUs (AMD EPYC).", "r²SCAN+rVV10 force constants in VASP, 3 runs (100 atoms): 709 to 1,352 s each on 16 vCPUs (AMD EPYC, Intel Xeon).", "r²SCAN+rVV10 elastic constants in VASP, 6 runs (100 atoms): 1,015 to 1,922 s each on 16 vCPUs (AMD EPYC, Intel Xeon).", "HSE06 levels in VASP, 4 runs (100 atoms): 194 to 221 s each on 16 vCPUs (AMD EPYC, Intel Xeon).", "r²SCAN optical spectrum in VASP, 4 runs (100 atoms): 613 to 826 s each on 16 vCPUs (AMD EPYC).", "r²SCAN response to a field in VASP, with no result: 88 s on 16 vCPUs (Intel Xeon)."]}